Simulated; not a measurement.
{"formula": "Ag3Au3Al2", "space_group": "P-62m", "property": "Mössbauer parameters", "of": {"nucleus": "197Au"}, "method": {"name": "r²SCAN", "program": "dft", "known_error": "Those of linear gold(I) were 11 to 38% too small, and those of square-planar gold(III) up to 1.9 mm/s off, most of all where the measured one is near zero."}, "notes": ["Spin–orbit coupling is left out, which can move the gradients at and beside Au. In our tests it moved some heavy elements' by next to nothing, and Bi's in Bi₂Se₃ by over half."], "structure": {"cell": {"a": 7.334, "c": 2.899}, "sites": [["Ag", "3f", 0.231, 0, 0], ["Au", "3g", 0.5996, 0, 0.5], ["Al", "2c", "1/3", "2/3", 0]], "relaxed_in": "r²SCAN", "starting_structure": "a calculated one from the Alexandria database"}, "values": {"sites": {"Au": {"isomer_shift_mm_per_s": null, "quadrupole_splitting_mm_per_s": -1.24, "Vzz_1e21_V_per_m2": -10.8, "asymmetry": 0.72, "Vzz_axis": "along c (towards a neighbouring Au)"}}}, "ground_state": {"method": "r²SCAN", "program": "dft", "energy_above_hull_meV_per_atom": 6, "magnetic_order": "none"}, "notes_on_the_results": {"notes": ["The parameters are for atoms at rest. Velocities are for the γ ray of 77.3 keV. The splitting has the sign of eQVzz, for the ground level's tabulated quadrupole moment Q of +547 mb (Stone, IAEA, INDC(NDS)-0833, 2021).", "At Au the isomer shift comes out as +2.13 mm/s.", "By Löwdin's projections in the DFT code, Au's d orbitals hold 9.66 electrons, and dxy + dx²−y² − (dxz + dyz)/2 − dz² is +0.02, with z along the axis of Vzz. These counts move charge from anions to cations, so they compare only between sites with like neighbours, and to about 0.03 electron. A positive imbalance makes Vzz more positive, but uneven p orbitals, which aren't counted, often outweigh it.", "The isomer shift is against a source in Pt, from the density at the nucleus by a straight line that is fitted to the measured shifts of 12 sites. It misses those by nearly a fifth of their range, so the shift isn't given as a value."]}, "run_times": {"this_property": ["r²SCAN single point with electric field gradients (8 atoms, 3,388 k-points): 50 s on 4 vCPUs (Intel Xeon).", "r²SCAN single point with electric field gradients on a coarser k-mesh as a check (8 atoms, 1,782 k-points): 47 s on 4 vCPUs (Intel Xeon).", "r²SCAN single point (8 atoms, 833 k-points): 32 s on 4 vCPUs (AMD EPYC).", "Together these used 8.6 vCPU-minutes."]}}